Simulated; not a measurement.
{"formula": "CsH4I3", "space_group": "C2/m", "property": "Bader charges", "method": {"name": "r²SCAN+rVV10, with Bader's analysis of the density", "program": "our DFT code", "known_error": "In our tests on over 100 crystals, our DFT code's and VASP's mean charges of an element differed by 0.01 e in the median, and by about 0.3 e at most, in perchlorates, where our DFT code's match a calculation with all the electrons."}, "notes": ["Sites are numbered by element in the order of the structure's list, and are given only where an element's atoms differ by 0.05 e or more.", "A Bader charge is not an oxidation state: in a salt it's usually smaller, and in an alloy it also counts how the atoms share the space.", "Our own script averages the atoms' charges, and gives any maximum of the density on a bond between two like atoms of a non-metal or metalloid to those atoms.", "The values leave out spin–orbit coupling.", "The remaining notes are on the crystal's structure and ground state.", "The gap in r²SCAN+rVV10 is typically 20 to 30% too narrow, by our tests.", "With spin–orbit coupling a gap in r²SCAN+rVV10 is usually too narrow, so it needn't be nearer the real one than the gap without."], "structure": {"cell": {"a": 16.352, "b": 5.167, "c": 6.003, "beta": 104.73}, "sites": [["Cs", "2a", 0, 0, 0], ["H", "4i", 0.1648, 0, 0.474], ["H", "4i", 0.1881, 0, 0.3819], ["I", "2d", 0, 0.5, 0.5], ["I", "4i", 0.3444, 0, 0.121]], "relaxed_in": "r²SCAN+rVV10", "starting_structure": "a calculated one from the Alexandria database"}, "values": {"mean_charges_e": {"Cs": 0.83, "H": -0.01, "I": -0.27}, "charges_of_unlike_sites_e": {"I1": -0.1, "I2": -0.35}, "mean_basin_volumes_Å3": {"Cs": 39.5, "H": 10.4, "I": 51.9}}, "ground_state": {"method": "r²SCAN+rVV10", "program": "our DFT code", "energy_above_hull_meV_per_atom": 31, "magnetic_order": "none"}, "notes_on_the_results": {"notes": ["The basins leave out 3% of the cell, where the density is under 0.001 electrons per bohr³."]}, "run_times": {"this_property": ["Our DFT code, r²SCAN+rVV10 single point with Bader charges (8 atoms, 200 k-points): 7 s on 16 vCPUs (AMD EPYC)."]}}